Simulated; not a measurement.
{"formula": "Y4Al4O11", "space_group": "P1", "property": "dielectric response", "method": {"name": "r²SCAN perturbation theory, at 0 K", "program": "dft", "known_error": "In our tests against measurements, in r²SCAN, electronic permittivities of main-group and closed-shell compounds were typically 4% too high (65 crystals), and static ones under 20 were 4% off (85, mostly measured at room temperature)."}, "notes": ["The indices and the reflectance, at normal incidence, hold well below the gap and above the vibrations, and the polarisability is by Clausius and Mossotti's relation. A single permittivity is a mean over directions, and the single index and the reflectance follow from the mean electronic permittivity. The principal indices are listed lowest first, and the birefringence is their spread.", "Tensors have x along a and y in the plane of a and b, and a Born tensor is that of the atom at its site's listed position, with a row for each direction of the field. An element's sites are numbered in the structure's order.", "The listed frequencies are harmonic, at Γ and transverse, with each degenerate set given once. Stability away from Γ wasn't calculated.", "The static permittivity is for a cell that keeps its shape, so it leaves out any part from a piezoelectric strain.", "The remaining notes are on the crystal's structure and ground state.", "The gap in r²SCAN is typically 20 to 30% too narrow, by our tests."], "caution": "Some of these results are doubtful; see the notes after them.", "values": {"static_permittivity": 18.8, "electronic_permittivity": 4.64, "ionic_permittivity": 14.2, "refractive_index": 2.15, "principal_refractive_indices": [2.096, 2.152, 2.213], "birefringence": 0.117, "reflectance_below_the_gap": 0.134, "electronic_polarisability_Å3_per_formula_unit": 26.6, "static_permittivity_tensor": [[20.0, -1.1, 0], [-1.1, 19.0, -0.3], [0, -0.3, 17.4]], "electronic_permittivity_tensor": [[4.75, 0.11, 0.15], [0.11, 4.72, 0.06], [0.15, 0.06, 4.46]], "born_charges_e": [{"site": "Y1", "mean": 4.06, "tensor": [[4.13, -0.11, -0.09], [0.14, 4.11, -0.13], [-0.17, -0.11, 3.94]]}, {"site": "Y2", "mean": 3.74, "tensor": [[4.04, -0.02, 0.13], [0.08, 3.65, 0.08], [0.13, 0.1, 3.52]]}, {"site": "Y3", "mean": 3.61, "tensor": [[3.8, 0.07, -0.04], [-0.06, 3.72, -0.04], [0.08, 0.08, 3.31]]}, {"site": "Y4", "mean": 3.87, "tensor": [[3.95, 0.28, 0.23], [0.09, 3.65, 0.12], [0.27, 0.28, 4.0]]}, {"site": "Al1", "mean": 3.1, "tensor": [[2.96, -0.01, 0.11], [0.24, 2.94, -0.04], [0.23, -0.03, 3.41]]}, {"site": "Al2", "mean": 2.67, "tensor": [[3.07, -0.3, -0.28], [-0.17, 2.73, 0.08], [-0.21, 0.05, 2.21]]}, {"site": "Al3", "mean": 2.78, "tensor": [[2.77, -0.37, -0.04], [-0.47, 3.23, -0.08], [0.16, -0.22, 2.32]]}, {"site": "Al4", "mean": 3.1, "tensor": [[2.91, 0.05, 0.07], [-0.19, 2.99, -0.02], [-0.22, 0.03, 3.41]]}, {"site": "O1", "mean": -2.45, "tensor": [[-2.37, 0.41, 0.21], [0.32, -2.21, -0.27], [0.23, -0.26, -2.75]]}, {"site": "O2", "mean": -2.37, "tensor": [[-2.13, -0.07, -0.22], [-0.02, -2.49, -0.09], [-0.09, -0.11, -2.48]]}, {"site": "O3", "mean": -2.56, "tensor": [[-2.1, -0.08, 0.22], [-0.11, -3.78, 0.1], [0.13, -0.02, -1.8]]}, {"site": "O4", "mean": -2.3, "tensor": [[-2.16, 0.08, 0.05], [0.11, -2.21, -0.09], [0.14, -0.07, -2.52]]}, {"site": "O5", "mean": -2.47, "tensor": [[-2.32, -0.22, -0.14], [-0.07, -2.28, 0.4], [-0.13, 0.25, -2.82]]}, {"site": "O6", "mean": -2.47, "tensor": [[-2.63, -0.13, 0.24], [-0.02, -2.47, -0.26], [0.02, -0.07, -2.3]]}, {"site": "O7", "mean": -2.3, "tensor": [[-2.44, -0.05, -0.11], [0.01, -2.49, 0.05], [-0.17, -0.01, -1.95]]}, {"site": "O8", "mean": -2.55, "tensor": [[-2.48, -0.05, 0.1], [0.02, -2.56, -0.02], [0.07, -0.2, -2.62]]}, {"site": "O9", "mean": -2.6, "tensor": [[-3.66, 0, 0.14], [-0.11, -2.2, 0.15], [-0.01, 0.16, -1.95]]}, {"site": "O10", "mean": -2.35, "tensor": [[-2.37, -0.02, -0.23], [-0.07, -2.24, -0.11], [-0.17, -0.03, -2.44]]}, {"site": "O11", "mean": -2.51, "tensor": [[-2.95, 0.54, -0.37], [0.3, -2.1, 0.17], [-0.28, 0.16, -2.47]]}], "infrared_active_frequencies_cm-1": [126, 141, 152, 156, 166, 180, 189, 204, 223, 227, 235, 243, 247, 252, 262, 271, 289, 310, 330, 346, 356, 364, 370, 381, 391, 393, 406, 409, 414, 434, 436, 443, 449, 465, 466, 473, 483, 487, 497, 501, 511, 540, 547, 555, 566, 608, 613, 620, 627, 649, 657, 672, 686, 730], "permittivity_that_each_adds": [0.04, 0.02, 0.01, 0.17, 0.28, 0.33, 0.02, 0.29, 2.07, 0.25, 2.51, 0.67, 0.39, 1.29, 0.01, 0.02, 0.11, 0.96, 0.15, 0.03, 0.05, 0.32, 0.07, 0.1, 0.01, 0.05, 0.08, 0.04, 0.02, 0.66, 0.53, 0.92, 0.32, 0.03, 0.33, 0.03, 0.13, 0.12, 0.15, 0.18, 0.06, 0.01, 0.02, 0.04, 0.0, 0.01, 0.05, 0.07, 0.06, 0.03, 0.04, 0.0, 0.02, 0.0], "other_optical_frequencies_cm-1": [], "highest_polar_longitudinal_frequency_cm-1": 747}, "structure": {"cell": {"a": 5.183, "b": 5.309, "c": 7.375, "alpha": 89.96, "beta": 89.92, "gamma": 89.84}, "sites": [["Y", "1a", 0, 0, 0], ["Y", "1a", 0.0222, 0.1017, 0.5], ["Y", "1a", 0.4956, 0.6001, 0.5039], ["Y", "1a", 0.5221, 0.4998, 0.0019], ["Al", "1a", 0.0102, 0.5513, 0.2509], ["Al", "1a", 0.0111, 0.5493, 0.7503], ["Al", "1a", 0.5112, 0.0492, 0.751], ["Al", "1a", 0.5113, 0.0505, 0.2516], ["O", "1a", 0.0941, 0.5709, 0.0002], ["O", "1a", 0.2194, 0.8424, 0.294], ["O", "1a", 0.2186, 0.8432, 0.707], ["O", "1a", 0.3032, 0.3432, 0.2966], ["O", "1a", 0.4267, 0.0738, 0], ["O", "1a", 0.5908, 0.0321, 0.5018], ["O", "1a", 0.7177, 0.7579, 0.7944], ["O", "1a", 0.7194, 0.7603, 0.2058], ["O", "1a", 0.8018, 0.2588, 0.7934], ["O", "1a", 0.8037, 0.2583, 0.2066], ["O", "1a", 0.9266, 0.531, 0.5004]], "relaxed_in": "r²SCAN", "starting_structure": "a calculated one from the Open Quantum Materials Database"}, "ground_state": {"method": "r²SCAN", "program": "dft", "energy_above_hull_meV_per_atom": 82, "magnetic_order": "none"}, "notes_on_the_results": {"notes": ["The k-mesh may be coarse for the vibrations. It wasn't refined further, since a small error in their forces would change the static permittivity by under 4%.", "Of the 14.2 that the ions add to the mean permittivity, 2.51 comes from the vibration at 235 cm⁻¹ (kinetic energy 45% O, 40% Y and 15% Al), 2.07 from that at 223 cm⁻¹ (49% Y and 41% O) and 1.29 from that at 252 cm⁻¹ (57% O, 23% Al and 20% Y). The lowest vibration that adds 0.1 or more is at 156 cm⁻¹ (82% Y and 13% Al), and adds 0.17. The polar vibrations' mean frequency, weighted by what each adds and taken over inverse squares, is 265 cm⁻¹.", "The lowest optical vibration's kinetic energy is 91% Y, and the highest one's 100% O."]}, "run_times": {"this_property": ["r²SCAN DFPT Γ-point phonons, permittivity and Born charges with their ground state (19 atoms, 72 k-points, further k-points of its own for the field's response): 58 s on 16 vCPUs (AMD EPYC)."]}}